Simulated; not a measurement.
{"formula": "RhRuO4", "space_group": "Cmmm", "property": "relaxed structure and formation energy", "method": {"name": "r²SCAN", "program": "dft", "known_error": "On oxides and halides in our tests, it missed measured formation enthalpies by 0.07 eV per atom and volumes by 1% on average. Its competing phases and elements may have used any of our builds. Put on one zero, their energies agreed within 0.13 meV per atom in nine of ten, but about one magnetic run in fifty ended in another state."}, "notes": ["A learned potential took the relaxation's first steps, and DFT finished it. No distortion of lower symmetry was looked for, except any that an order of spins or orbitals brings, so the crystal may be unstable against one.", "The hull is built from a list of measured and predicted phases of these elements, in the same method. Most of those were relaxed by a learned potential and then loosely by DFT, which in a few left the potential's cell as it was.", "In our tests the cohesive energies of 22 transition metals missed by 0.4 eV per atom on average, and a compound carries its elements' errors in proportion.", "The states at the Fermi level are averaged over about 0.1 eV.", "A label such as O1 counts that element's sites, in the structure's order.", "The formation energy is relative to fcc Rh, hcp Ru and O₂ molecules.", "Without a U, r²SCAN can turn an insulating oxide or halide with moments into a metal.", "The calculation leaves out spin–orbit coupling, which is strong on Ru, and can change or remove the moments, and with them the order and any gap.", "r²SCAN can give a metal moments that are too large, or that the real one lacks, and can choose the wrong order."], "values": {"formation_energy_eV_per_atom": -1.105, "energy_above_hull_meV_per_atom": 0, "cohesive_energy_eV_per_atom": 4.95, "band_gap_eV": 0.0, "states_at_fermi_level_per_eV_per_atom": 0.24, "unenhanced_sommerfeld_coefficient_mJ_per_K2_per_mol_of_atoms": 0.57, "density_g_per_cm3": 7.13, "volume_Å3_per_atom": 10.4, "magnetic_order": "antiferromagnetic", "kind_of_order_is_decided_in_this_method": true, "net_moment_μB_per_formula_unit": 0.0, "dimensions_of_bonding": 3, "is_polar": false, "nearest_neighbours_Å": {"Ru–O": 1.9, "Rh–O": 1.98}, "neighbours": {"Rh": "6 O (2 at 1.98 and 4 at 1.99 Å) [RhO₆ octahedron, angles 78 to 102°]", "Ru": "6 O (2 at 1.90 and 4 at 1.97 Å) [RuO₆ octahedron, angles 76 to 104°]", "O1": "1 Ru at 1.90 Å and 2 Rh at 1.99 Å", "O2": "2 Ru at 1.97 Å and 1 Rh at 1.98 Å"}, "shortest_distances_of_other_pairs_Å": {"Rh–Rh": 3.1, "Ru–Ru": 3.1, "Rh–Ru": 3.51}, "lowest_mixture_of_other_formulas": [{"formula": "Rh2RuO6", "space_group": "P4_2/mnm", "share_of_atoms": 0.75, "formation_energy_eV_per_atom": -1.063, "structure_is_by_analogy": true}, {"formula": "RuO2", "space_group": "P4_2/mnm", "share_of_atoms": 0.25, "formation_energy_eV_per_atom": -1.193, "structure_is_from": "the Materials Project"}], "energy_above_that_mixture_meV_per_atom": -9}, "structure": {"cell": {"a": 6.304, "b": 6.386, "c": 3.1}, "sites": [["Rh", "2a", 0, 0, 0], ["Ru", "2c", 0.5, 0, 0.5], ["O", "4h", 0.1979, 0, 0.5], ["O", "4i", 0, 0.3099, 0]], "relaxed_in": "r²SCAN", "before_relaxation": {"source": "a calculated one from the Open Quantum Materials Database", "space_group": "P2/m", "cell": {"a": 4.318, "b": 3.099, "c": 4.67, "beta": 90.35}, "sites": [["Rh", "1a", 0, 0, 0], ["Ru", "1h", 0.5, 0.5, 0.5], ["O", "2m", 0.295, 0, 0.678], ["O", "2n", 0.2099, 0.5, 0.1865]]}}, "notes_on_the_results": {"notes": ["The crystal's relaxation began in space group P2/m with 6 atoms in the primitive cell, and ended within 0.03 Å of the higher symmetry of space group Cmmm.", "Through its 6 O, Rh shares edges with 2 Rh, and corners with 8 Ru. Through its 6 O, Ru shares edges with 2 Ru, and corners with 8 Rh.", "Another structure of this formula, one from Alexandria in space group I4_1md, lies 7 meV per atom above the crystal.", "The relaxed crystal is itself among the listed phases, one from OQMD.", "It has no gap, as the valence and conduction bands overlap, by at least 0.60 eV."]}, "run_times": {"relaxation_and_ground_state": ["The learned potential PET-MAD, first guess at the structure, which DFT may not use (6 atoms): 14 s on 4 vCPUs (AMD EPYC).", "r²SCAN single point, 11 runs: from 4 s (6 atoms, 432 k-points, light settings) to 23 s (12 atoms, 6×6×6 k-mesh, spin-polarised, light settings) on 4 vCPUs, summing to 2.3 min.", "r²SCAN single point, 2 runs (12 atoms, spin-polarised): 7 s (720 k-points) and 10 s (224 k-points, light settings) on 16 vCPUs.", "r²SCAN relaxation, 3 runs: from 5 s (6 atoms, 1,440 k-points, 4 steps) to 46 s (12 atoms, 288 k-points, spin-polarised, 7 steps) on 16 vCPUs, summing to 57 s.", "r²SCAN relaxation (6 atoms, 600 k-points, 6 steps): 11 s on 4 vCPUs (AMD EPYC).", "r²SCAN single point with band energies, 3 runs (12 atoms, 720 k-points, spin-polarised): from 13 s (bands at 15 k-points) to 30 s (bands at 913 k-points) on 16 vCPUs, summing to 71 s.", "Together these used 49 vCPU-minutes."]}}